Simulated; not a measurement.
{"formula": "Ru2InSn", "space_group": "Fm-3m", "property": "Bader charges", "method": {"name": "r²SCAN, with Bader's analysis of the density", "program": "our DFT code", "known_error": "In our tests on over 100 crystals, our DFT code's and VASP's mean charges of an element differed by 0.01 e in the median, and by about 0.3 e at most, in perchlorates, where our DFT code's match a calculation with all the electrons."}, "notes": ["A Bader charge is not an oxidation state: in a salt it's usually smaller, and in an alloy it also counts how the atoms share the space.", "Our own script averages the atoms' charges, and gives any maximum of the density on a bond between two like atoms of a non-metal or metalloid to those atoms.", "Electrons between the atoms, as in an electride, count as an atom's unless the density has a maximum there.", "The values leave out spin–orbit coupling."], "values": {"mean_charges_e": {"Ru": -0.65, "In": 0.67, "Sn": 0.62}, "mean_basin_volumes_Å3": {"Ru": 17.7, "In": 14.3, "Sn": 15.7}}, "structure": {"cell": {"a": 6.393}, "sites": [["Ru", "8c", 0.25, 0.25, 0.25], ["In", "4a", 0, 0, 0], ["Sn", "4b", 0.5, 0.5, 0.5]], "relaxed_in": "r²SCAN", "starting_structure": "a calculated one from the Alexandria database"}, "ground_state": {"method": "r²SCAN", "program": "our DFT code", "energy_above_hull_meV_per_atom": 62, "magnetic_order": "none"}, "run_times": {"this_property": ["Our DFT code, r²SCAN single point with Bader charges (4 atoms, 15×15×15 k-mesh): 11 s on 4 vCPUs (AMD EPYC)."]}}